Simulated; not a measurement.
{"formula": "Ir2S3", "space_group": "Pbcn", "property": "surface energy and band edges", "of": {"face": "(0 0 1)", "termination": "half a plane of S, with S at 0.87 Å and Ir at 1.36 Å beneath it as cut"}, "method": {"name": "r²SCAN on a slab, with HSE06 for the band edges that are marked so", "program": "dft", "known_error": "In our tests on ten faces, ionisation energies were on average 0.4 eV off in HSE06 and 0.8 in r²SCAN, and up to 1.1 and 1.7 too low (MgO), and seven faces' affinities 0.3 and 0.4 eV off on average, and up to 0.9 and 1.2; the surface energy is untested."}, "notes": ["The band edges given are the crystal's own.", "The surface stress is rough: in our test on one face of a metal, it went from 0.8 to 1.9 N/m with the mesh and the thickness.", "The cut leaves half of one plane on each side, and a face that ends in a whole plane can have very different values.", "The cut breaks 15.6 Ir–S (2.31 to 2.42 Å) bonds per nm², for the two new faces together.", "The slab is bare and stoichiometric. A learned potential (PET-OMat) chose its cut and starting positions, from which r²SCAN relaxed it, with its middle held. A reconstruction may have been missed.", "The values leave out spin–orbit coupling."], "caution": "Some of these results are doubtful; see the notes after them.", "values": {"surface_energy_J_per_m2": 1.48, "ionisation_energy_eV": 6.03, "electron_affinity_eV": 4.96, "ionisation_energy_hse06_eV": 6.44, "electron_affinity_hse06_eV": 4.66, "work_function_eV": 5.67, "gap_at_face_eV": 0.0, "tensile_surface_stress_averaged_over_directions_N_per_m": 2.4, "outer_atoms_move_out_from_slab_middle_A": {"S": -0.16}}, "structure": {"cell": {"a": 8.502, "b": 6.027, "c": 6.167}, "sites": [["Ir", "8d", 0.1078, 0.2493, 0.0297], ["S", "4c", 0, 0.5452, 0.25], ["S", "8d", 0.1502, 0.1093, 0.391]], "relaxed_in": "r²SCAN", "starting_structure": "a calculated one from the Materials Project", "slab": {"atoms": 60, "thickness_A": 18.5, "surface_cell": {"a": 6.03, "b": 8.5, "gamma": 90.0}}}, "ground_state": {"method": "r²SCAN", "program": "dft", "energy_above_hull_meV_per_atom": 0, "magnetic_order": "none"}, "notes_on_the_results": {"notes": ["Relaxing moves S atoms by up to 1.1 Å, so the values are of a face that has rearranged, and may no longer end as it was cut.", "The face has states of its own at the Fermi level. Moments or a larger reconstruction could open a gap and lower the energy.", "The band edges in HSE06 rest on its gap for the crystal, of 1.78 eV. In our tests on eight semiconductors of Ru or Ir, HSE06's gaps were 0.3 eV wider than measured on average, and r²SCAN's were the nearer in six.", "HSE06 was run on a mesh that is coarse for a slab with no gap, so its band edges are less sure.", "Another cut of this face, which the learned potential puts about as low or lower, wasn't calculated to the end or failed a check.", "The remaining notes are on the crystal's structure and ground state.", "At its size, the gap in r²SCAN is typically 20 to 40% too narrow, by our tests, and can be under half the real one."]}, "run_times": {"this_property": ["The learned potential PET-OMat, first guess at the structure, which DFT may not use (20 atoms): 10 s on 4 vCPUs (AMD EPYC).", "The learned potential PET-OMat, screening and relaxations of candidate slabs, 3 runs (at most 128 atoms): from 50 s (1 face) to 3.1 min (12 faces) on 16 vCPUs, summing to 5.9 min.", "r²SCAN relaxation in a fixed cell, 6 runs (cell with vacuum): from 14 s (40 atoms, 9 k-points, 5 steps) to 48 s (60 atoms, 16 k-points, 5 steps) on 16 vCPUs (AMD EPYC), summing to 3.2 min.", "r²SCAN single point, 9 runs: from 17 s (40 atoms, 20 k-points, cell with vacuum) to 1.7 min (60 atoms, 63 k-points, cell with vacuum) on 16 vCPUs (AMD EPYC), summing to 5.5 min.", "r²SCAN single point, 7 runs: from 12 s (20 atoms, 100 k-points) to 33 s (40 atoms, 6 k-points, cell with vacuum) on 4 vCPUs (AMD EPYC), summing to 2.6 min.", "r²SCAN single point with band energies, 3 runs (60 atoms, cell with vacuum): from 51 s to 84 s (both of those: 20 k-points, bands at 20 k-points) on 16 vCPUs (AMD EPYC), summing to 3.3 min.", "r²SCAN single point with band energies, 2 runs (20 atoms, bands at 1 k-point): 10 s (24 k-points) and 15 s (64 k-points) on 4 vCPUs (AMD EPYC).", "HSE06 single point with band energies (20 atoms, 64 k-points, bands at 3 k-points): 51 s on 16 vCPUs (AMD EPYC).", "HSE06 single point, 3 runs (40 atoms, cell with vacuum): from 72 s to 76 s (both of those: 6 k-points) on 16 vCPUs (AMD EPYC), summing to 3.7 min.", "Together these used 6.2 vCPU-hours.", "These runs were for 4 cuts of its faces together."]}}